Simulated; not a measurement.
{"formula": "KNa3Zn2Ge2", "space_group": "Pm", "property": "Bader charges", "method": {"name": "r²SCAN, with Bader's analysis of the density", "program": "our DFT code", "known_error": "In our tests on over 100 crystals, our DFT code's and VASP's mean charges of an element differed by 0.01 e in the median, and by about 0.3 e at most, in perchlorates, where our DFT code's match a calculation with all the electrons."}, "notes": ["A Bader charge is not an oxidation state: in a salt it's usually smaller, and in an alloy it also counts how the atoms share the space.", "Our own script averages the atoms' charges, and gives any maximum of the density on a bond between two like atoms of a non-metal or metalloid to those atoms.", "Electrons between the atoms, as in an electride, count as an atom's unless the density has a maximum there."], "caution": "The crystal's structure or ground state is in some doubt; see the notes after the results.", "values": {"mean_charges_e": {"K": 0.7, "Na": 0.79, "Zn": -0.19, "Ge": -1.36}, "mean_basin_volumes_Å3": {"K": 21.9, "Na": 11.7, "Zn": 27.0, "Ge": 45.1}}, "structure": {"cell": {"a": 5.938, "b": 5.551, "c": 6.277, "beta": 103.47}, "sites": [["K", "1a", 0, 0, 0], ["Na", "1a", 0.358, 0, 0.6621], ["Na", "1b", 0.0842, 0.5, 0.3789], ["Na", "1b", 0.7223, 0.5, 0.6994], ["Zn", "2c", 0.5499, 0.251, 0.1877], ["Ge", "1a", 0.7894, 0, 0.4612], ["Ge", "1b", 0.3003, 0.5, 0.9211]], "relaxed_in": "r²SCAN", "starting_structure": "a calculated one from the Open Quantum Materials Database"}, "ground_state": {"method": "r²SCAN", "program": "our DFT code", "energy_above_hull_meV_per_atom": 22, "magnetic_order": "none"}, "notes_on_the_results": {"notes": ["The remaining notes are on the crystal's structure and ground state.", "The ground state's bands, in r²SCAN, touch or overlap only slightly, and that functional can close a real gap."]}, "run_times": {"this_property": ["Our DFT code, r²SCAN single point with Bader charges (8 atoms, 490 k-points): 19 s on 16 vCPUs (Intel Xeon)."]}}